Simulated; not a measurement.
{"formula": "NiPd2Pt", "space_group": "C2/m", "property": "magnetic ground state among collinear orders", "method": {"name": "r²SCAN", "program": "dft", "known_error": "On metals of V to Ni other than oxides and halides in our tests, it told rightly whether a magnet has a net moment or is an antiferromagnet in 82 of 96, made strong magnets' net moments 14% too large on average, and gave moments to 13 of 22 that have no magnetic order. Its competing phases and elements may have used any of our builds. Put on one zero, their energies agreed within 0.13 meV per atom in nine of ten, but about one magnetic run in fifty ended in another state."}, "notes": ["The moments are spins alone, and a site's is that within a sphere whose radius is about 0.4 of its atom's shortest bond.", "The values with spin–orbit coupling rest on a further run, with no atom moved and the spins started along c. All the others leave it out.", "Moments that are too large can reverse the polarisation's sign, as they do in iron.", "In our tests r²SCAN made most magnetic metals' net moments too large, a few by over half. A weak moment can be several times too large, and even a large one may not be real."], "caution": "Some of these results are doubtful; see the notes after them.", "values": {"magnetic_order": "ferromagnetic", "kind_of_order_is_decided_in_this_method": true, "net_moment_μB_per_formula_unit": 2.02, "magnetisation_T": 0.42, "site_moments_μB": {"Ni": 1.14, "Pd": 0.33, "Pt": 0.34}, "spin_polarisation_at_fermi_level_percent": -54, "with_spin_orbit": {"sizes_of_spin_moments_μB": {"Ni": 1.13, "Pd": 0.31, "Pt": 0.31}, "net_spin_moment_μB_per_formula_unit": 1.93}, "without_it_on_the_same_k_points": {"sizes_of_spin_moments_μB": {"Ni": 1.14, "Pd": 0.33, "Pt": 0.33}, "net_spin_moment_μB_per_formula_unit": 2.01}, "list_of_orders": [{"order": "parallel spins", "energy_meV_per_magnetic_atom": 0}, {"order": "spins opposed in none of the Ni–Ni pairs at 2.74 Å, none at 4.66 Å and half at 4.72 Å", "energy_meV_per_magnetic_atom": 42}, {"order": "spins opposed in none of the Ni–Ni pairs at 2.74 Å, none at 4.66 Å and all at 4.72 Å", "energy_meV_per_magnetic_atom": 70}, {"order": "spins opposed in none of the Ni–Ni pairs at 2.74 Å, all at 4.66 Å and none at 4.72 Å", "energy_meV_per_magnetic_atom": 70}, {"order": "spins opposed in all of the Ni–Ni pairs at 2.74 Å, all at 4.66 Å and half at 4.72 Å", "energy_meV_per_magnetic_atom": 75}]}, "structure": {"cell": {"a": 9.044, "b": 2.743, "c": 4.664, "beta": 101.78}, "sites": [["Ni", "2a", 0, 0, 0], ["Pd", "4i", 0.2583, 0, 0.7576], ["Pt", "2d", 0, 0.5, 0.5]], "relaxed_in": "r²SCAN", "starting_structure": "a calculated one from the Alexandria database"}, "ground_state": {"method": "r²SCAN", "program": "dft", "energy_above_hull_meV_per_atom": 47}, "notes_on_the_results": {"notes": ["By their coarse meshes of k-points, the list's energies can be several meV off.", "The polarisation is averaged over about 0.1 eV, and is negative since it favours the minority spin.", "The crystal lies 47 meV per atom above another structure of this formula, one built by analogy with a form of CoPd₂Pt, in space group P4mm.", "This is the lowest state found from 12 collinear starts. The list's distances and energies, per Ni, are from rougher runs with fewer k-points, on the structure relaxed from parallel spins. With the two compared states relaxed and with the full k-points, the best other state of short period (spins opposed in none of the pairs at 2.74 Å, all at 4.66 Å and none at 4.72 Å) lies 64 meV per Ni higher. An order that turns over less often, as with two layers up and two down, or unevenly, as with one spin in four, lies closer to parallel spins, at +42 meV per Ni in the rougher runs, but isn't counted as the best other state. The list leaves out further states, from +75 up."]}}